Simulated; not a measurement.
{"formula": "CaCrO3", "space_group": "Pnma", "property": "relaxed structure and formation energy", "method": {"name": "r²SCAN+U (U = 1 eV on Cr)", "program": "dft", "known_error": "On oxides and halides with a U in our tests, it missed measured formation enthalpies by 0.03 eV per atom and volumes by 1% on average. Its competing phases and elements may have used one too. Put on one zero, their energies agreed within 0.13 meV per atom in nine of ten, but about one magnetic run in fifty ended in another state."}, "notes": ["A learned potential took the relaxation's first steps, and DFT finished it. No distortion of lower symmetry was looked for, except any that an order of spins or orbitals brings, so the crystal may be unstable against one.", "The hull is built from a list of measured and predicted phases of these elements, in the same method. Most of those were relaxed by a learned potential and then loosely by DFT, which in a few left the potential's cell as it was.", "The energies of the metals with a U, and of O₂, F₂ and Cl₂, each have a shift that is fitted to measured formation enthalpies.", "A label such as O1 counts that element's sites, in the structure's order.", "The formation energy is relative to fcc Ca, Cr's fitted energy and O₂'s fitted energy.", "Our list of phases has no other structure of this formula, so none was compared.", "r²SCAN+U can choose the wrong magnetic order, or give one to a crystal that really has none."], "caution": "Some of these results are doubtful; see the notes after them.", "values": {"formation_energy_eV_per_atom": -2.64, "energy_above_hull_meV_per_atom": 46, "band_gap_eV": 0.64, "gap_is_direct": false, "least_direct_gap_eV": 0.81, "density_g_per_cm3": 4.44, "volume_Å3_per_atom": 10.49, "magnetic_order": "antiferromagnetic", "kind_of_order_is_decided_in_this_method": true, "net_moment_μB_per_formula_unit": 0.0, "dimensions_of_bonding": 3, "is_polar": false, "nearest_neighbours_Å": {"Cr–O": 1.88, "Ca–O": 2.33}, "neighbours": {"Ca": "10 O (8 at 2.33 to 2.59 and 2 at 2.97 to 3.00 Å) [2 more O at 3.16 Å]", "Cr": "6 O (2 at 1.88, 2 at 1.89 and 2 at 1.97 Å) [CrO₆ octahedron]", "O1": "2 Cr at 1.89 Å (158° apart) and 4 Ca (2 at 2.33 to 2.43 and 2 at 2.97 to 3.00 Å)", "O2": "2 Cr at 1.88 and 1.97 Å (157° apart) and 3 Ca (1 at 2.34, 1 at 2.54 and 1 at 2.59 Å)"}, "shortest_distances_of_other_pairs_Å": {"Ca–Cr": 3.09, "Cr–Cr": 3.7, "Ca–Ca": 3.71}, "lowest_mixture_of_other_formulas": [{"formula": "CaCr2O4", "space_group": "Pnma", "share_of_atoms": 0.467, "formation_energy_eV_per_atom": -2.708, "structure_is_from": "the Materials Project"}, {"formula": "CaCrO4", "space_group": "I4_1/amd", "share_of_atoms": 0.4, "formation_energy_eV_per_atom": -2.456, "structure_is_from": "the Materials Project"}, {"formula": "CaO", "space_group": "Fm-3m", "share_of_atoms": 0.133, "formation_energy_eV_per_atom": -3.293, "structure_is_from": "the Materials Project"}], "energy_above_that_mixture_meV_per_atom": 46}, "structure": {"cell": {"a": 5.376, "b": 7.401, "c": 5.272}, "sites": [["Ca", "4c", 0.0398, 0.25, 0.4931], ["Cr", "4a", 0, 0, 0], ["O", "4c", 0.4861, 0.25, 0.5682], ["O", "8d", 0.2065, 0.536, 0.7178]], "relaxed_in": "r²SCAN+U (U = 1 eV on Cr)", "before_relaxation": {"source": "a calculated one from the Materials Project", "space_group": "Pnma", "cell": {"a": 5.472, "b": 7.549, "c": 5.333}, "sites": [["Ca", "4c", 0.045, 0.25, 0.4921], ["Cr", "4a", 0, 0, 0], ["O", "4c", 0.4786, 0.25, 0.5771], ["O", "8d", 0.2029, 0.5399, 0.7123]]}}, "measured": ["The measured magnetic order is antiferromagnetic, in a C-type pattern, at 3.5 K, by neutron diffraction, on a powder (Komarek et al., arXiv:0804.1071, 2008).", "The measured ordered moment of its Cr atoms is 1.2 μB, at a low temperature, by neutron diffraction, on a powder (Komarek et al., arXiv:0804.1071, 2008).", "The measured Néel temperature is 90 K, by susceptibility and neutron diffraction, on a powder (Komarek et al., arXiv:0804.1071, 2008).", "A real order can be non-collinear, or repeat over a longer distance than any of the few arrangements that are calculated.", "An ordered moment that is measured by neutrons includes the orbital part, and in an antiferromagnet is lowered by zero-point fluctuations of the spins, while a calculated one is the spin within a sphere."], "notes_on_the_results": {"notes": ["Through its 10 O, Ca shares faces with 2 Ca and 4 Cr, edges with 4 Ca and 4 Cr, and corners with 8 Ca. Through its 6 O, Cr shares faces with 4 Ca, edges with 4 Ca, and corners with 6 Cr (Cr–O–Cr 157 to 158°).", "The relaxed crystal is itself among the listed phases, one from the Materials Project, and the Materials Project or the COD lists a sample in its space group.", "Occupations of the d shells' natural orbitals, out of 1 for each spin, with U = 1 eV on Cr: Cr, majority 0.97, 0.96, 0.41, 0.38, 0.34 and minority 0.33, 0.31, 0.24, 0.18, 0.17.", "The electrons with a U may settle in several states, and this is the lowest that a search found in this cell.", "The band gap is indirect, from the zone-boundary point k = (0.5, 0, 0.5) to Γ. The least direct gap lies at a point near k = (0.45, 0.03, 0.4). Here k is in the reciprocal axes of the conventional cell.", "In our tests on oxides of tetravalent or pentavalent Cr, so narrow a gap in r²SCAN with a U was typically a quarter of HSE06's. So it may be several times too narrow, though the only one that we could set against measurement was too wide."]}, "run_times": {"relaxation_and_ground_state": ["r²SCAN+U single point, 12 runs (20 atoms): from 13 s (54 k-points, spin-polarised) to 27 s (96 k-points, spin-polarised, light settings) on 4 vCPUs (AMD EPYC), summing to 4.4 min.", "r²SCAN+U single point, 26 runs (spin-polarised): from 10 s (20 atoms, 120 k-points, light settings) to 40 s (40 atoms, 4×4×4 k-mesh, light settings) on 16 vCPUs (AMD EPYC), summing to 9.0 min.", "r²SCAN+U search for the lowest filling of the orbitals, 2 runs (20 atoms, 18 k-points, spin-polarised, light settings): 19 s to 1.9 min each on 4 vCPUs (AMD EPYC).", "r²SCAN+U relaxation, 2 runs (20 atoms, 96 k-points, spin-polarised): 23 s (6 steps) and 29 s (7 steps) on 16 vCPUs (AMD EPYC).", "r²SCAN+U single point with band energies, 2 runs (20 atoms, 200 k-points, spin-polarised): 26 s (bands at 51 k-points) and 31 s (bands at 181 k-points) on 16 vCPUs (AMD EPYC).", "Together these used 3.3 vCPU-hours."]}}